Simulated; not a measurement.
{"formula": "HfFe4Cu", "space_group": "F-43m", "property": "magnetocrystalline anisotropy and orbital moments", "method": {"name": "r²SCAN with spin–orbit coupling, by second variation with a local stand-in for r²SCAN's exchange–correlation kernel in the spins' response", "program": "dft", "known_error": "We haven't tested its orbital moments against measurements."}, "notes": ["Orbital moments are means over a site's atoms, within atomic spheres, in second variation, and positive where parallel to the atom's spin.", "The finest k-mesh has 512 points, with 56 empty bands and a smearing of 0.1 eV.", "The remaining notes are on the crystal's structure and ground state.", "r²SCAN puts the magnetic metals Cr, Fe and Co too low in energy beside many of their compounds, so one that has been made can seem unstable, most of all where that element is among its competing phases.", "r²SCAN can give a metal moments that are too large, or that the real one lacks, and can choose the wrong order."], "values": {"anisotropy_constant_MJ_per_m3": null, "spin_magnetisation_T": 1.31, "orbital_moments_μB": {"spins along a": {"Hf": -0.036, "Fe": 0.041, "Cu": 0.013}}}, "structure": {"cell": {"a": 6.851}, "sites": [["Hf", "4a", 0, 0, 0], ["Fe", "16e", 0.6257, 0.6257, 0.6257], ["Cu", "4c", 0.25, 0.25, 0.25]], "relaxed_in": "r²SCAN", "starting_structure": "a calculated one from the Alexandria database"}, "ground_state": {"method": "r²SCAN", "program": "dft", "energy_above_hull_meV_per_atom": 133, "magnetic_order": "ferromagnetic"}, "notes_on_the_results": {"notes": ["Spin–orbit coupling is added to the collinear state by second variation. In r²SCAN the spin moments within atomic spheres are Hf −0.49, Fe 2.56, Cu 0.03 μB.", "The crystal and its order are cubic, so to second order in the coupling no direction is favoured. The fourth-order constant that is left isn't calculated. In a metal it is usually some hundredths of a MJ/m³, but can be much more where an atom has a large orbital moment."]}, "run_times": {"this_property": ["r²SCAN single point with force-theorem magnetic anisotropy (6 atoms, 8×8×8 k-mesh, spin-polarised): 69 s on 4 vCPUs (Intel Xeon)."]}}